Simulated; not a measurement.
{"formula": "GaAlN2", "space_group": "Pmc2_1", "property": "point defect", "of": {"defect": "Al on Ga's site"}, "method": {"name": "r²SCAN supercell at one k-point, searched from several starting structures in PBEsol, corrected for its size, and set against HSE06's band edges", "program": "VASP 6.6.1, with our DFT code for the band edges and the permittivity, and pydefect 0.10.1 for the correction", "known_error": "This sort of defect wasn't checked systematically, but donors' levels deeper than 0.1 eV were 0.4 eV from measured ones on average, and anion vacancies' 0.6 eV; formation energies were 0.5 eV off for Schottky and Frenkel pairs, nearly all in halides, and a like calculation of neutral oxygen vacancies was 0.8 eV off."}, "notes": ["Charges from +2 to −2 were calculated, in a supercell of 64 atoms whose images lie 9.8 Å apart. There, at one mean-value k-point, away from Γ, VASP relaxed 13 defect structures with PBEsol, and then, with r²SCAN, the best at each charge that the defect held. A relaxation stops, often at its first step in the second functional, once it is predicted to gain under 4 meV more in the first or 8 meV in the second, and that gain is counted. One that runs out of steps may have up to 50 meV left. The size correction (after Kumagai and Oba) uses a static permittivity of 8.6 to 9.7 by axis.", "An electron that might trap itself beside it wasn't sought. Only the nearest neighbours are listed, so longer bonds may be left out. HSE06 often makes so wide a gap too narrow, by a few tenths of an eV or, in the widest, by over 2 eV, so levels may lie further from one edge or both than is given, and one just inside the true gap may be missed. The edges' error also passes into the formation energies of charged states, and of those with a shallow or localised carrier.", "The remaining notes are on the crystal's structure and ground state.", "The gap in r²SCAN is typically 20 to 30% too narrow, by our tests."], "caution": "Some of these results are doubtful; see the notes after them.", "structure": {"cell": {"a": 3.145, "b": 5.438, "c": 5.093}, "sites": [["Ga", "2a", 0, 0.1683, 0], ["Al", "2b", 0.5, 0.3342, 0.4995], ["N", "2a", 0, 0.1734, 0.385], ["N", "2b", 0.5, 0.3404, 0.8712]], "relaxed_in": "r²SCAN", "starting_structure": "an ordered model of a disordered alloy, made by putting other elements into a structure from the Materials Project or the Crystallography Open Database and relaxing it with the learned potential PET-OMat"}, "values": {"host_band_gap_eV": 4.38, "stable_charges": [0], "transition_levels": [], "formation_energy_with_fermi_level_at_valence_band_top_eV": {"0": -0.06}, "formation_energy_with_fermi_level_in_mid_gap_eV": -0.06, "growth_for_these_energies": {"favours_the_defect": "most", "chemical_potentials_from_elements_at_0_K_eV": {"Al": -1.96, "Ga": 0.0}, "in_equilibrium_with": ["solid AlN from the Materials Project"]}}, "ground_state": {"method": "r²SCAN", "program": "our DFT code", "energy_above_hull_meV_per_atom": 3, "magnetic_order": "none"}, "notes_on_the_results": {"notes": ["Aligned by the mean electrostatic potential, HSE06's valence-band top lies 0.62 eV below r²SCAN's, and its conduction-band bottom 0.20 eV above r²SCAN's, whose gap is 3.57 eV with the supercell's settings. Unless it is said below, a deep level stays put while those edges move, so its depth changes by that edge's shift.", "The defect is neutral at every Fermi level, with no level in the gap.", "At a charge of 0, it has 4 N at 1.89 Å, where Ga had 4 N at 1.95 Å.", "These energies put the crystal 3 meV per atom above its competing phases of other formulas, which is within the functional's error, so it is taken as level with them, which narrows the chemical potentials' range or fixes them.", "With the Fermi level at the valence-band top, the formation energy is 1.66 eV at a charge of +2. By these runs that charge is never stable, and in a larger cell the defect may not keep it.", "N₂ is taken as no richer than at 1000 K and 1 bar, and all else is at 0 K. When neutral it costs about nothing, so it mixes freely with the host."]}, "run_times": {"this_property": ["Our DFT code, r²SCAN single point (8 atoms, 108 k-points): 5 s on 4 vCPUs (AMD EPYC).", "Our DFT code, HSE06 single point (8 atoms, 72 k-points): 9 s on 16 vCPUs (AMD EPYC).", "Our DFT code, r²SCAN single point with band energies (8 atoms, 250 k-points, bands at 4 k-points): 7 s on 4 vCPUs (AMD EPYC).", "Our DFT code, r²SCAN DFPT Γ-point phonons, permittivity and Born charges with their ground state (8 atoms, 108 k-points, further k-points of its own for the field's response): 10 s on 16 vCPUs (AMD EPYC).", "pydefect, finite-size charge corrections, 15 runs: 2 to 3 s each on 4 vCPUs (AMD EPYC), summing to 38 s.", "Its runs, timed or not, include those on the perfect crystal, and any on an element, but not those behind its hull of competing phases."]}}